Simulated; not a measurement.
{"formula": "Ba2Ag", "space_group": "Pnma", "property": "plasma frequency and Fermi velocity", "method": {"name": "r²SCAN", "program": "The DFT code and BoltzTraP2 26.3.1", "known_error": "In our tests on 28 metals, its plasma frequencies missed the measured ones by 13% in the median and were mostly too high, most of all in the magnets Fe and FeSn, at 1.7 and 2.6 times the measured."}, "notes": ["BoltzTraP2 interpolated the bands from 3192 irreducible k-points. The sums over the Fermi surface are at 300 K, without spin–orbit coupling. The plasma frequency is Drude's, unscreened. All electrons are taken to have one mean free path λ, which isn't calculated. Correlations that make electrons heavier are left out.", "These are the figures of the magnetic order that is given, and can change much with that order."], "caution": "The crystal's structure or ground state is in some doubt; see the notes after the results.", "structure": {"cell": {"a": 10.257, "b": 4.464, "c": 11.992}, "sites": [["Ba", "4c", 0.0004, 0.25, 0.201], ["Ba", "4c", 0.31, 0.25, 0.981], ["Ag", "4c", 0.2326, 0.25, 0.6975]], "relaxed_in": "r²SCAN", "starting_structure": "a calculated one from the Alexandria database"}, "values": {"plasma_frequency_eV": 1.78, "rms_fermi_velocity_1e5_m_per_s": 2.65, "resistivity_times_mean_free_path_1e-16_ohm_m2": 44.3, "lowest_plasma_frequency_eV": 1.65, "highest_plasma_frequency_eV": 1.95, "resistivity_times_mean_free_path_along_best_axis_1e-16_ohm_m2": 39.5, "resistivity_times_mean_free_path_along_worst_axis_1e-16_ohm_m2": 50.6}, "ground_state": {"method": "r²SCAN", "program": "dft", "energy_above_hull_meV_per_atom": null, "magnetic_order": "antiferromagnetic"}, "notes_on_the_results": {"notes": ["The plasma frequency is 1.95 eV along b, 1.72 along c and 1.65 along a, with a root mean square of 1.78. On their own k-mesh, these sums have 0.79 states per eV and atom at the Fermi level.", "The resistivity times λ is 39.5 × 10⁻¹⁶ Ω m² along b, 44.3 along c and 50.6 along a, with a harmonic mean of 44.3.", "The remaining notes are on the crystal's structure and ground state.", "The crystal's relaxation moved far from the starting structure.", "The spin density's absolute value adds up to 0.78 μB per formula unit, and the moments within atomic spheres, without their signs, to 0.04. Before it's relaxed, this state lies 7.1 meV per atom below the one without spin. Another pattern of the spins is too close in energy to rank, so the pattern is in doubt, and with it the bands near the Fermi level. DFT often gives a metal weak moments that the real one lacks, so this one's may not be real.", "The energy above the hull has no value, since the competing phases weren't searched for spins that no one atom holds, which could lower them too. Another structure of this formula, one built by analogy with a form of Mg₂Ag, in space group I4/mmm, lies 19 meV per atom below the crystal's state without spin."]}, "run_times": {"this_property": ["r²SCAN single point with band energies, 2 runs (12 atoms, 192 k-points, spin-polarised): 10 min (bands at 36 k-points) and 17 min (bands at 84 k-points) on 4 vCPUs (Intel Xeon).", "r²SCAN single point with band energies, 16 runs (12 atoms, 192 k-points, spin-polarised): from 3.5 min to 11 min (both of those: bands at 404 k-points) on 16 vCPUs (Intel Xeon), summing to 98 min.", "BoltzTraP2, band interpolation and Boltzmann transport, 5 runs (12 atoms): from 4 s (20 bands, 196 irreducible k-points) to 26 s (20 bands, 1,212 irreducible k-points) on 4 vCPUs, summing to 49 s.", "BoltzTraP2, band interpolation and Boltzmann transport (12 atoms, 20 bands, 3,192 irreducible k-points): 41 s on 32 vCPUs (AMD EPYC).", "Together these used 28 vCPU-hours."]}}